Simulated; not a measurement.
{"formula": "MgIr2Ge", "space_group": "Cmcm", "property": "orbital make-up of the electronic states", "method": {"name": "r²SCAN, with Löwdin's projections of the states", "program": "our DFT code", "known_error": "In our tests on 61 crystals, our DFT code and VASP agreed within 0.05 eV on a centre and 1 point on a share nine times in ten, but another choice of orbitals often changes a share by 10 to 60% of itself, and typically moves a centre by 0.1 eV, or by 0.3 for an early metal's d and 0.7 for a metal's p."}, "notes": ["Our DFT code projects the states on free atoms' orbitals, made orthogonal by Löwdin's method, and our own script averages over energy, so counts and shares are approximate.", "A shell's centre is the mean energy of the middle 80% of its filled states, over all its element's atoms, and its marks are the means around their 10% and 90% points. Its count includes its share of the bonds, so a formally empty shell has one too.", "Energies are from the Fermi level, and states are counted down to −12 eV, or −17 for Ge 4s and Ge 4p. A shell may have gaps between its marks, so its centre is a mean and needn't be a level. Weight in a distant band can pull a mark far out, and the centre too.", "Densities of states are of both spins, and are converged to about 5%, except beside narrow peaks and in dips. Those at the Fermi level are averaged over about 0.1 eV, so beside a steep edge they take in its tail.", "The rest of the states lies in shells that aren't named, such as most elements' outer s, or in no orbital, as between the atoms. Most metals' empty p shells aren't projected on, so their neighbours' counts and shares take in part of that weight.", "These states are calculated without spin–orbit coupling, which would split Ir 5d."], "structure": {"cell": {"a": 2.967, "b": 10.679, "c": 7.51}, "sites": [["Mg", "4c", 0, 0.0241, 0.25], ["Ir", "8f", 0, 0.3683, 0.0264], ["Ge", "4c", 0, 0.7587, 0.25]], "relaxed_in": "r²SCAN", "starting_structure": "a calculated one from the Alexandria database"}, "values": {"filled_shells": {"Ir 5d": {"electrons_per_atom": 8.2, "centre_eV": -3.03, "lower_mark_eV": -5.5, "upper_mark_eV": -1.0}, "Ge 4s": {"electrons_per_atom": 1.5, "centre_eV": -9.8, "lower_mark_eV": -12.1, "upper_mark_eV": -2.6}, "Ge 4p": {"electrons_per_atom": 2.9, "centre_eV": -5.06, "lower_mark_eV": -7.9, "upper_mark_eV": -1.7}}, "states_at_the_fermi_level_per_eV_per_atom": 0.67, "mean_states_per_eV_per_atom_in_ranges_from_the_fermi_level": {"−1.5 to 0 eV": 0.6, "−0.3 to 0 eV": 0.63, "0 to 0.3 eV": 0.49, "0 to 1.5 eV": 0.35}, "shares_at_the_fermi_level_percent": {"Ir 5d": 80, "Ge 4p": 8, "Ge 4s": 3, "the rest": 9}, "states_at_the_fermi_level_per_eV_per_atom_of_its_element": {"Ir 5d": 1.07, "Ge 4s": 0.077, "Ge 4p": 0.22}}, "ground_state": {"method": "r²SCAN", "program": "our DFT code", "energy_above_hull_meV_per_atom": 82, "magnetic_order": "none"}, "notes_on_the_results": {"notes": ["Within 1.5 eV of the Fermi level the density of states, per eV and atom and averaged over about 0.1 eV, is highest (0.90) at −1.45 eV. Within 1.5 eV of the Fermi level it is lowest (0.25) at +1.05 eV."]}, "run_times": {"this_property": ["Our DFT code, r²SCAN single point with density of states (8 atoms, 720 k-points, 4,761-point k-mesh for the density of states): 25 s on 16 vCPUs (AMD EPYC)."]}}